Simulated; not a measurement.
{"formula": "Ca2NiIr3As4", "space_group": "P-4m2", "property": "electric field gradients and quadrupole couplings", "method": {"name": "r²SCAN", "program": "dft", "known_error": "In our tests on 74 crystals, 83 quadrupole couplings of various elements lay typically 10% from the measured ones, and within 25% four times in five, though small ones can be far off."}, "notes": ["Spin–orbit coupling is left out, which can move the gradients at and beside Ir. In our tests it moved some heavy elements' by next to nothing, and Bi's in Bi₂Se₃ by over half."], "caution": "Some of these results are doubtful; see the notes after them.", "values": {"sites": null}, "structure": {"cell": {"a": 4.289, "c": 9.71}, "sites": [["Ca", "2g", 0, 0.5, 0.2532], ["Ni", "1a", 0, 0, 0], ["Ir", "1b", 0.5, 0.5, 0], ["Ir", "2g", 0, 0.5, 0.6202], ["As", "1c", 0.5, 0.5, 0.5], ["As", "1d", 0, 0, 0.5], ["As", "2g", 0, 0.5, 0.8714]], "relaxed_in": "r²SCAN", "starting_structure": "a calculated one from the Alexandria database"}, "ground_state": {"method": "r²SCAN", "program": "dft", "energy_above_hull_meV_per_atom": 93, "magnetic_order": "none"}, "notes_on_the_results": {"notes": ["The gradients are for atoms at rest. Vzz is the tensor's principal value of largest size, in 10²¹ V/m², and η its asymmetry. C_Q is the size of eQVzz/h, for ¹⁹¹Ir, which has spin 3/2 and Q = +816 mb (Stone, IAEA, INDC(NDS)-0833, 2021). A site's number counts its element's sites in the structure's order. None is given as a value, since a gradient at Ir didn't settle.", "The gradient at Ir1 didn't settle, since its Vzz of about −0.93 changes by 0.38 on a coarser mesh of k-points.", "At Ir2, Vzz = −7.07 along c (towards a neighbouring As) and η = 0.01, so ¹⁹¹Ir has C_Q = 140 MHz and its NQR line at 69.8 MHz.", "By Löwdin's projections, Ir2's d orbitals hold 8.12 electrons, and dxy + dx²−y² − (dxz + dyz)/2 − dz² is −0.16, with z along the axis of Vzz. These counts move charge from anions to cations, so they compare only between sites with like neighbours, and to about 0.03 electron. A positive imbalance makes Vzz more positive, but uneven p orbitals, which aren't counted, often outweigh it.", "Vzz at other sites: Ca −0.57, Ni +1.45, As1 −6.70, As2 −6.77, As3 +1.48 (with η = 0.89, so of unsure sign).", "At another element's site that isn't called unsure, a coarser mesh of k-points may change the gradient by up to a quarter, or by 0.04 × 10²¹ V/m² where it is small."]}, "run_times": {"this_property": ["r²SCAN single point with electric field gradients (10 atoms, 2,250 k-points, 800 eV cutoff): 3.2 min on 16 vCPUs (Intel Xeon).", "r²SCAN single point with electric field gradients (10 atoms, 1,024 k-points, 800 eV cutoff): 6.5 min on 4 vCPUs (Intel Xeon).", "r²SCAN single point (10 atoms, 486 k-points): 54 s on 4 vCPUs (Intel Xeon).", "Together these used 81 vCPU-minutes."]}}